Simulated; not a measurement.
{"defect": "a vacancy of O", "passivant": "F", "place": "1.0 Å into the amorphous HfO₂ from interface 1, amorphous HfO₂ under amorphous SiO₂", "stack": "amorphous HfO₂ on amorphous SiO₂ (model 2)", "series": ["the passivants of one O vacancy (at O164, a vacancy of O) in a stack of amorphous HfO₂ on amorphous SiO₂ (model 2), by the passivant"], "model": "The clean cell has 225 atoms and is 11.0 × 11.0 Å in the plane. It repeats 12 Å of amorphous HfO₂ and 13 Å of amorphous SiO₂, with no vacuum. The periodic stack has 12 Å of amorphous HfO₂ and 13 Å of amorphous SiO₂, with two abrupt interfaces and no hydrogen. Both glasses were melted and quenched together, with walls to keep their cations from mixing, on the learned potential NEP89, and then annealed on the learned potential PET-MAD, while a restraint kept the layers from polarising along the normal. This one was chosen from 12 that r²SCAN relaxed, by their energies, gaps, built-in fields and odd coordinations. r²SCAN aged it by keeping whichever of 630 local disturbances lowered it, and relaxed its atoms and its period at a fixed area. It is one model of many possible local structures.", "method": "Plane-wave PAW DFT in our DFT code, with waves that fade out about a cutoff of 510 eV and end at 561, the one k-point (¼, ¼, ¼) and 0.01 eV of Gaussian smearing. The meta-GGA r²SCAN and the screened hybrid HSE06 each relaxed all the atoms, at a fixed lattice. The learned potential PET-MAD, which knows no charge, relaxed 36 starts of the bare defect and 46 with the passivant, and proposed their forms. Rough neutral single points, and then the relaxed states' orbitals, suggested which charges could be stable with the Fermi level between about -0.9 and 6.6 eV on HSE06's scale below. No charge past ±4 was tried, nor past ±2 in a cell that differs from the clean one only by an O atom or an added H. r²SCAN relaxed the likeliest forms, and any that were built by rule, with the charge +2, +1, 0 or −1 when bare and +1 or 0 with the passivant. In each charge that the bare defect or the passivated one held, it also relaxed any new form among the lowest two that another learned potential found from those forms and 32 or more distortions. For the bare and the passivated defect that search had two rounds, whose starts and forms are counted together, repeats included. The second had more and other distortions, and handed up to twice as many forms to r²SCAN. HSE06 relaxed the lowest of them, and further starts. Each charge's lowest state was then solved again with a free spin and a search for lower electronic states. A charge counts only if it stays at the defect, and its periodic images are removed by this study's own solution of Komsa and Pasquarello's model for layered dielectrics. The single points are only of the charges that HSE06 holds. So small a cell can't show a shallow level. A layer's band edges are calculated apart, in the same functional on a k-mesh, and lined up by the potential at its inner atoms. They are the bulk material's, and lack a thin layer's confinement, though a monolayer's are those of the lone sheet. A crystal's have r²SCAN's shift from spin–orbit coupling, which nothing else has, and a glass's lie in the tails of its bands. No energy has vibrations or temperature.", "known_errors": "Against 10 measured activation energies of H₂'s reaction with dangling bonds and of the H's loss, with zero-point terms, HSE06 was 0.35 eV off on average (16% of their size). That missed our marks, but beat predicting no change between like cases. The others' mean misses were: HISS 0.36 eV (17%), r²SCAN 0.39 eV (18%). At the Si and Ge of a channel, its barriers counted from H₂ in the gas were on average 0.33 eV too low (21%), and its energies to free an H atom 0.48 eV too high (18%). Some of the measured barriers count from H₂ dissolved in the oxide, which could move that first error by 0.1 eV (6%) either way. Those are all in Si, SiGe, SiC or SiO₂, and no other material's, passivant's or step's energy was checked. r²SCAN's anharmonic X–H stretches were on average 2.6% from 12 measured ones, some of them on free surfaces. That failed our check, as it did no better between like cases than predicting no change. Against 10 measured levels of dangling bonds at Si and SiC under SiO₂, HSE06 was 0.58 eV off on average (28% of the gap). That failed our check, as it did no better between like cases than predicting no change. On Si its +1/0 levels were on average 0.31 eV too low (28%), and its 0/−1 levels 0.13 eV too high (12%). On SiC those of a C adatom over a second-layer C, which may not be the measured centre, were 2.01 eV too high (62%). Against 46 measured levels of main-group defects in bulk crystals, placed in the middle of such stacks' channels, HSE06 gave a value for 43, and was 0.13 eV off on average (7% of the gap). That missed our marks, but beat predicting no change between like cases. Against 24 measured levels of transition metals placed likewise, HSE06 was 0.18 eV off on average (13% of the gap). That passed our check. Against 9 measured levels in insulators, which are less surely assigned, HSE06 gave a value for 7, and was 0.54 eV off on average (8% of the insulator's calculated gap), mostly too low. That missed our marks, but beat predicting no change between like cases. Against 36 measured valence offsets at insulators, HSE06 was 0.73 eV off on average (36% of their size), mostly too low. That missed our marks, but beat predicting no change between like cases. HSE06's isotropic hyperfine couplings were a median of 22% from 9 measured ones. That missed our marks, but beat predicting no change between like cases. This stack's HSE06 barrier for holes from amorphous HfO₂ into amorphous SiO₂, as a mean over its interfaces, is 0.30 eV (30%) under the median of 2 laboratories' measurements. A 4×4 k-mesh moved r²SCAN's formation energies of seven defects by up to 0.03 eV (about 1%) in a stack on Si that is 12 Å wide, and a Si vacancy's by 0.18 eV (about 5%) in one of 11 Å. The search for forms had one round unless the method says two, and it can miss a lower one, above all in a glass. After one round, a harder search put some charge over 0.1 eV lower in r²SCAN in 18 of 70 random defects, by 0.55 eV on average (19% of those formation energies) and up to 1.3. After two, a third round did so in 8 of 50 others, by 0.47 eV on average (23% of those formation energies) and up to 1.0. A state with fewer than two unpaired electrons had our DFT code's light search for lower electronic states, and its standard one lowered none of 180 such states. In 139 defects, VASP's r²SCAN levels on the same structures differed by 0.02 eV on average (0.8% of the first layer's HSE06 gap). In 73 cases drawn at random, a wider search from another seed found a passivated form over 0.1 eV lower in r²SCAN for 21, by up to 3.44 eV (74% of its binding energy). In 69 cases, VASP's r²SCAN binding energy on the same structures differed by 0.03 eV on average (0.5%).", "notes": ["The lone interstitial: In HSE06's charge −1 it brings the new bonds Hf18–F226, Hf19–F226, Hf33–F226 and Hf38–O106. Charge +1 is lower in part of the gap, with holes in a new bond between two of the stack's anions beside the F. At the valence edge only the ion is used, since such a glass can trap holes in that way by itself.", "Bare: No vacancy was annealed. An ionic glass can close up around an ionised one, so charge +2 may reach lower forms, which would raise its levels. In two bulk cells of amorphous IGZO, anneals gained 0.5 to 0.9 eV, though much of that may have been the glass's own ageing.", "With the passivant: None of the other charges that were tried gave HSE06 a deep level in that range. This cell can't show a shallow level."], "conventions": "Edges, levels and orbitals count from each functional's own valence edge of amorphous HfO₂, where that layer comes nearest to the bare defect, though a lone interstitial inside that layer counts from the edge at its own place. A built-in field makes that edge vary with depth, which moves any energy that changes the charge. A binding energy is what it takes to remove the passivant, and a reaction energy is negative where passivation gives energy off. An energy at an edge or at mid-gap has the Fermi level there in amorphous HfO₂, and each defect in its lowest held charge. Atoms keep their numbers in the clean stack, added ones follow those, and z runs across the layers. Each near atom is at its periodic image nearest the defect, so a bond may cross the cell's edge. An IAO charge is an atom's charge in our DFT code's intrinsic atomic orbitals.", "band_edges_eV": {"HSE06": {"amorphous HfO₂": {"valence": 0.0, "conduction": 5.55}, "amorphous SiO₂": {"valence": -0.91, "conduction": 6.56}}, "HISS": {"amorphous HfO₂": {"valence": 0.0, "conduction": 6.36}, "amorphous SiO₂": {"valence": -1.03, "conduction": 7.51}}, "TASK": {"amorphous HfO₂": {"valence": 0.0, "conduction": 5.32}, "amorphous SiO₂": {"valence": -0.97, "conduction": 7.53}}, "r²SCAN": {"amorphous HfO₂": {"valence": 0.0, "conduction": 4.44}, "amorphous SiO₂": {"valence": -0.83, "conduction": 5.53}}}, "binding_energy_eV": {"against a free F atom": {"with both in charge +1": {"HSE06": 6.94, "HISS": 7.19, "r²SCAN": 7.24}, "at the valence edge": {"HSE06": 3.14, "HISS": 2.81, "r²SCAN": 4.32}, "at mid-gap": {"HSE06": 5.92, "HISS": 5.99, "r²SCAN": 6.54}, "at the conduction edge": {"HSE06": 5.25, "HISS": 5.3, "r²SCAN": 5.91}}, "against interstitial F, as found at one place 6.0 Å into the amorphous HfO₂": {"at the valence edge, with that as the fluoride ion": {"HSE06": 2.19, "r²SCAN": 2.25}, "at mid-gap, with that as the fluoride ion": {"HSE06": 2.19, "r²SCAN": 2.25}, "at the conduction edge, with that as the fluoride ion": {"HSE06": -1.26, "r²SCAN": -0.61}}}, "reaction_energy_at_mid-gap_eV": {"exchanging atoms with F₂ molecules": {"HSE06": -5.14, "HISS": -5.34, "r²SCAN": -5.69}, "from HF, giving off 1/2 H₂": {"HSE06": -2.23, "HISS": -2.3, "r²SCAN": -2.87}}, "effect on the gap of amorphous HfO₂": {"bare, it has a deep level in the gap; with the passivant, it has the charge +1 across the gap, as a fixed charge or an ionised donor": ["HSE06", "HISS", "r²SCAN"]}, "lowest_held_charges_as_the_Fermi_level_rises_through_that_gap": {"bare": {"HSE06": ["+2", "+1", "0"], "HISS": ["+2", "+1", "0"], "TASK": ["+2", "+1", "0"], "r²SCAN": ["+2", "+1", "0"]}, "passivated": {"HSE06": ["+1"], "HISS": ["+1"], "r²SCAN": ["+1"]}}, "charge_transition_levels_eV": {"bare": {"+2/+1": {"HSE06": 3.8, "HISS": 4.37, "TASK": 3.4, "r²SCAN": 2.92}, "+1/0": {"HSE06": 3.87, "HISS": 4.47, "TASK": 3.52, "r²SCAN": 3.11}}, "passivated": "No deep level was found."}, "agreement_of_the_functionals": {"spread_of_the_binding_energy_at_mid-gap": "0.62 eV, or 10% of HSE06's binding energy", "all_give_the_reaction_with_the_elements_one_sign": true, "all_give_one_effect_on_the_gap": true}, "bare_at_mid-gap_in_HSE06": [{"charge": "+2", "net_spin_moment_mu_B": 0, "atoms": [{"atom": "Hf15", "bonds_angstrom": {"O176": 1.947, "O200": 2.041, "O167": 2.048, "O63": 2.063, "O118": 2.073, "O92": 2.66}, "iao_charge": 1.56, "iao_charge_in_the_clean_stack": 1.59}, {"atom": "Hf8", "bonds_angstrom": {"O176": 1.959, "O110": 2.0, "O203": 2.002, "O207": 2.019, "O224": 2.233}, "iao_charge": 1.63, "iao_charge_in_the_clean_stack": 1.64}, {"atom": "Hf7", "bonds_angstrom": {"O168": 1.937, "O200": 1.991, "O104": 2.178, "O107": 2.197, "O211": 2.201, "O52": 2.4}, "iao_charge": 1.68, "iao_charge_in_the_clean_stack": 1.67}, {"atom": "Hf21", "bonds_angstrom": {"O216": 1.962, "O43": 2.008, "O199": 2.012, "O180": 2.065, "O162": 2.09, "O185": 2.699}, "iao_charge": 1.6, "iao_charge_in_the_clean_stack": 1.62}, {"atom": "O176", "bonds_angstrom": {"Hf15": 1.947, "Hf8": 1.959}, "bond_angles_degrees": [151.6], "iao_charge": -0.73, "iao_charge_in_the_clean_stack": -0.81}, {"atom": "Hf24", "bonds_angstrom": {"O85": 1.996, "O207": 2.026, "O218": 2.085, "O162": 2.085, "O53": 2.099, "O158": 2.138}, "iao_charge": 1.53, "iao_charge_in_the_clean_stack": 1.55}], "distances_across_the_defect_angstrom": {"Hf15–Hf7": 3.71, "Hf15–Hf8": 3.79, "Hf8–Hf7": 4.27}, "new_bonds_angstrom": {"Hf15–O92": 2.66}, "broken_bonds_angstrom": {"Hf21–O176": 3.22, "Hf24–O176": 3.49}, "largest_move_of_a_host_atom_angstrom": {"within 5 Å": 1.15, "beyond": 0.26}, "localised_orbitals": [{"eV": 5.08, "spin": "both", "filling": 0.0, "share_on_the_near_atoms": 0.5, "largest_shares": {"Hf7": 0.26, "Hf31": 0.1, "O200": 0.06, "O168": 0.05}}, {"eV": 5.25, "spin": "both", "filling": 0.0, "share_on_the_near_atoms": 0.52, "largest_shares": {"Hf7": 0.3, "Hf31": 0.09, "Hf15": 0.06}}], "included_correction_for_periodic_images_eV": 0.15}], "passivated_in_HSE06": [{"charge": "+1", "net_spin_moment_mu_B": 0, "atoms": [{"atom": "F226", "bonds_angstrom": {"Hf8": 2.183, "Hf7": 2.233, "Hf15": 2.237}, "bond_angles_degrees": [102.9, 105.5, 136.0], "iao_charge": -0.48}], "new_bonds_angstrom": {"Hf7–F226": 2.23, "Hf8–F226": 2.18, "Hf15–F226": 2.24}, "largest_move_of_a_host_atom_angstrom": {"within 5 Å": 0.14, "beyond": 0.08}, "included_correction_for_periodic_images_eV": 0.04, "near_atoms_angstrom": {"F226": [0.0, 0.0, 0.0], "Hf8": [2.09, 0.56, 0.28], "Hf7": [-1.97, 1.05, 0.08], "Hf15": [0.03, -1.07, -1.97], "O200": [-1.71, 0.17, -1.75], "O176": [1.96, -0.87, -1.34], "O52": [-1.14, 0.48, 2.39], "O110": [1.25, 1.53, 1.85], "O211": [-2.49, -1.0, 0.62], "O224": [1.44, 2.27, -0.95], "O216": [1.24, -2.75, 0.46], "Si150": [-0.18, 1.83, 2.48], "O107": [-1.15, 2.62, 1.4], "O87": [-0.3, -2.0, 2.48], "O63": [0.34, 0.58, -3.14], "O118": [-0.93, -2.89, -1.59], "Si144": [-1.21, -0.92, 3.23]}}], "higher_forms_with_the_passivant": {"charge +1": {"r²SCAN": [{"eV_higher": 0.33, "net_spin_moment_mu_B": 0, "new_bonds_angstrom": {"Hf7–F226": 2.13, "Hf8–O42": 2.15, "Hf8–O213": 2.22, "Hf15–O216": 2.75, "Hf15–F226": 2.13, "Hf34–O180": 2.43}, "broken_bonds_angstrom": {"Hf8–O176": 3.61}}]}}, "charges_tried_and_not_held_with_the_passivant": {"HSE06": {"0": "an electron lay in the stack's own empty states, wholly or in part"}, "r²SCAN": {"0": "an electron lay in the stack's own empty states, wholly or in part"}}, "run_times": ["r²SCAN relaxation in our DFT code (225 atoms): 92 s on 16 vCPUs (AMD EPYC).", "search of the defect's forms with the learned potential PET-MAD, 6 runs (224 to 226 atoms): 197 to 453 s each on 16 vCPUs (AMD EPYC, Intel Xeon).", "r²SCAN single point with a search for lower states in our DFT code (225 atoms): 206 s on 16 vCPUs (AMD EPYC).", "r²SCAN rough single points on the proposed forms in our DFT code, 9 runs (224 to 226 atoms): 130 to 221 s each on 16 vCPUs (AMD EPYC 9755).", "r²SCAN relaxation in our DFT code, 38 runs (224 to 226 atoms): 12 to 32 s each on one H100.", "relaxations with a learned potential, and not DFT, 12 runs (224 to 226 atoms): 6 to 21 s each on one shared H100.", "r²SCAN single point with a search for lower states in our DFT code, 6 runs (224 to 226 atoms): 15 to 24 s each on one H100.", "HSE06 relaxation in our DFT code (225 atoms): 489 s on 16 vCPUs (AMD EPYC).", "HSE06 single point with a search for lower states in our DFT code (225 atoms): 54 s on one H200.", "HSE06 relaxation in our DFT code, 13 runs (224 to 226 atoms): 18 to 60 s each on one H100.", "HSE06 single point with a search for lower states in our DFT code, 7 runs (224 to 226 atoms): 46 to 57 s each on one H100.", "HISS single point with a search for lower states in our DFT code, 4 runs (224 to 225 atoms): 63 to 77 s each on one H100.", "HISS single point with a search for lower states in our DFT code (225 atoms): 68 s on one H200.", "TASK single point with a search for lower states in our DFT code, 3 runs (224 atoms): 15 to 26 s each on one H100.", "TASK single point with a search for lower states in our DFT code (225 atoms): 221 s on 16 vCPUs (AMD EPYC)."]}